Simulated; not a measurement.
{"formula": "C24H26N2O2Si2", "space_group": "P-1", "property": "spin–orbit splittings at the band edges", "method": {"name": "r²SCAN with spin–orbit coupling", "program": "dft", "known_error": "In our tests on 11 semiconductors with no atom heavier than tellurium, r²SCAN's split-off energies were typically 5% under the measured ones (in Carrier and Wei, arXiv:cond-mat/0403409), while its gaps are usually too narrow, and its spin splittings have had only one test against measurement (Sakano et al., arXiv:1205.3005)."}, "notes": ["The bands, and so the gap, were made self-consistent with spin–orbit coupling, with no atom moved.", "The crystal has an inversion, which with time reversal keeps every level twofold, so no band's spins are split.", "Coordinates of k are in the reciprocal axes of the conventional cell.", "The remaining notes are on the crystal's structure and ground state.", "In a crystal of molecules, the gap in r²SCAN+rVV10 was typically 35 to 45% narrower than by G₀W₀ in our tests."], "values": {"r²SCAN_gap_without_the_coupling_eV": 2.53, "r²SCAN_gap_with_the_coupling_eV": 2.53, "valence_top_at": "zone-boundary point k = (0, 0, 0.5)", "conduction_bottom_at": "zone-boundary point k = (0.5, 0, 0)", "valence_spin_splitting_meV": 0, "valence_spin_splitting_coefficient_α_eV_Å": 0, "conduction_spin_splitting_meV": 0, "conduction_spin_splitting_coefficient_α_eV_Å": 0}, "structure": {"cell": {"a": 6.102, "b": 9.173, "c": 11.149, "alpha": 73.53, "beta": 72.64, "gamma": 84.26}, "sites": [["N", "2i", 0.1993, -0.0073, 0.3633], ["H", "2i", 0.0733, 0.2241, 0.5248], ["H", "2i", 0.09, 0.5517, 0.8633], ["H", "2i", 0.1688, 0.5043, 0.7128], ["H", "2i", 0.1839, 0.0236, 0.8418], ["H", "2i", 0.2065, 0.7884, 0.6114], ["H", "2i", 0.2404, 0.1755, 0.6989], ["H", "2i", 0.2692, 0.6969, 0.1734], ["H", "2i", 0.291, 0.8548, 0.0358], ["H", "2i", 0.3276, 0.6684, 0.0162], ["H", "2i", 0.3199, 0.6814, 0.3959], ["H", "2i", 0.3966, 0.4056, 0.4194], ["H", "2i", 0.3694, 0.4793, 0.8043], ["H", "2i", 0.4315, 0.1349, 0.7974], ["Si", "2i", 0.0846, 0.2727, 0.8925], ["C", "2i", 0.0427, 0.3452, 0.5128], ["C", "2i", 0.1464, 0.2112, 0.0522], ["C", "2i", 0.18, 0.6017, 0.4415], ["C", "2i", 0.1884, 0.4707, 0.8115], ["C", "2i", 0.2304, 0.7382, 0.0797], ["C", "2i", 0.2228, 0.4469, 0.4543], ["C", "2i", 0.2042, 0.1643, 0.1521], ["C", "2i", 0.251, 0.1385, 0.7992], ["C", "2i", 0.2787, 0.108, 0.264], ["C", "2i", 0.3311, 0.8776, 0.5635], ["C", "2i", 0.3364, 0.9817, 0.444], ["C", "2i", 0.4996, 0.9019, 0.6144], ["O", "2i", 0.4618, 0.1792, 0.2704]], "relaxed_in": "r²SCAN+rVV10", "starting_structure": "a measured one from the Crystallography Open Database"}, "ground_state": {"method": "r²SCAN+rVV10", "program": "dft", "energy_above_hull_meV_per_atom": 318, "magnetic_order": "none"}, "notes_on_the_results": {"notes": ["Without the coupling, neither edge is a threefold level that lies clear of the other bands, so no split-off energy is given.", "The remaining notes are on the crystal's structure and ground state.", "Its volume ends 6% smaller than in the measured structure from which it began. The calculation leaves out thermal and zero-point expansion."]}, "run_times": {"this_property": ["r²SCAN single point, 2 runs (56 atoms): 7 s (16 k-points) and 24 s (72 k-points) on 16 vCPUs.", "r²SCAN single point with band energies, 3 runs (56 atoms, 16 k-points): from 8 s (bands at 29 k-points) to 36 s (bands at 86 k-points) on 16 vCPUs, summing to 58 s.", "r²SCAN+SOC single point with band energies (56 atoms, 16 k-points, with a search for the band edges over many further k-points): 21 s on 16 vCPUs (AMD EPYC).", "Together these used 29 vCPU-minutes."]}}